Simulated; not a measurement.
{"formula": "CsYSnTe3", "space_group": "P2_1/m", "property": "electric field gradients and quadrupole couplings", "method": {"name": "r²SCAN+rVV10", "program": "dft", "known_error": "In our tests on 74 crystals, 83 quadrupole couplings of various elements lay typically 10% from the measured ones, and within 25% four times in five, though small ones can be far off."}, "notes": ["The gradients are for atoms at rest. Vzz is the tensor's principal value of largest size. A coupling is the size of eQVzz/h, for the isotope's tabulated quadrupole moment Q (Stone, IAEA, INDC(NDS)-0833, 2021). A site's number counts its element's sites in the structure's order.", "Spin–orbit coupling is left out, which can move the gradients at and beside Sn and Te. In our tests it moved some heavy elements' by next to nothing, and Bi's in Bi₂Se₃ by over half.", "The remaining notes are on the crystal's structure and ground state.", "Without spin–orbit coupling, a narrow gap in r²SCAN+rVV10 of a compound of Sb, Te, Hg or Tl can be too wide as well as too narrow.", "With spin–orbit coupling a gap in r²SCAN+rVV10 is usually too narrow, so it needn't be nearer the real one than the gap without."], "caution": "Some of these results are doubtful; see the notes after them.", "values": {"sites": {"Cs": {"Vzz_1e21_V_per_m2": -5.47, "asymmetry": 0.26, "Vzz_axis": "at 43° to its shortest bond (to Te)", "isotope": "133Cs", "quadrupole_coupling_size_MHz": 0.454, "highest_NQR_line_MHz": 0.097}, "Y": {"Vzz_1e21_V_per_m2": 0.91, "asymmetry": 0.9}, "Sn": {"Vzz_1e21_V_per_m2": -9.13, "asymmetry": 0.41}, "Te1": {"Vzz_1e21_V_per_m2": 35.8, "asymmetry": 0.01}, "Te2": {"Vzz_1e21_V_per_m2": 1.04, "asymmetry": 0.09}, "Te3": {"Vzz_1e21_V_per_m2": -27.0, "asymmetry": 0.57}}}, "structure": {"cell": {"a": 9.72, "b": 4.41, "c": 12.057, "beta": 111.34}, "sites": [["Cs", "2e", 0.2224, 0.25, 0.2711], ["Y", "2e", 0.6296, 0.25, 0.1557], ["Sn", "2e", 0.1276, 0.25, 0.5539], ["Te", "2e", 0.1278, 0.25, 0.7891], ["Te", "2e", 0.6039, 0.25, 0.8965], ["Te", "2e", 0.6579, 0.25, 0.4233]], "relaxed_in": "r²SCAN+rVV10", "starting_structure": "a calculated one from the Alexandria database"}, "ground_state": {"method": "r²SCAN+rVV10", "program": "dft", "energy_above_hull_meV_per_atom": 6, "magnetic_order": "none"}, "notes_on_the_results": {"notes": ["Where the asymmetry is near 1, Vzz's sign and axis say little."]}, "run_times": {"this_property": ["r²SCAN+rVV10 single point with electric field gradients (12 atoms, 72 k-points): 12 s on 16 vCPUs (AMD EPYC)."]}}